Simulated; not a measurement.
{"fragment": "CuCl", "formula": "CuCl", "covered_by": "H*, 28 in the cell, or 19.2 a nm²", "face": "θ-CuAl₂(001)", "about": "Part of a network of reactions for the thermal atomic layer deposition of CuAl2 on itself. The slab was cut from the crystal at rev-vdW-DF2's lattice (a = 6.044, c = 4.870 Å), and is 7.1 Å thick, with its lowest 55% of atoms held and Al outermost. In rev-vdW-DF2 it had the lowest surface energy of 29 endings of 9 low-index faces that aren't polar, each in its smallest cell, at chemical potentials midway between those of the film's equilibria with its two neighbouring solids. In rev-vdW-DF2's tests of this slab with Cl, CO and an adatom, a finer k-mesh than the energies' moved an energy of adsorption by up to 0.07 eV (5.8%), a wider cell (where the site was the same) by 0.02 eV (1.8%), and more held layers by 0.10 eV (8.0%), where the percentages are of those energies' mean size. The film is taken to be this form of the crystal, though it may grow in another, or be amorphous.", "method": "Plane-wave PAW DFT in our DFT code. rev-vdW-DF2 made the structures and vibrations, from starts that learned potentials proposed, and r²SCAN+rVV10, optB88-vdW and RPBE are single points on those structures. optB88-vdW is close kin to rev-vdW-DF2, so their agreement shows little. RPBE has no dispersion, so it binds large fragments too weakly, to the slab and to each other. A star marks what is adsorbed. Energies are electronic, with no zero-point energy unless they say so. PET-MAD ran with D3 dispersion. The slab is Al64Cu24, with its lowest 48 atoms held, in a cell of 1.46 nm² by 22.5 Å, with a dipole correction. Its k-mesh is 3×3 for structures and 3×3 for energies, which are extrapolated from a Gaussian smearing of 0.2 eV. Each energy had a search for lower electronic states. rev-vdW-DF2's also tested for a magnet, and the other methods have spin only where it found one. In a bond or a structure the slab's atoms are marked (s) and the layer's (l), and z is from the slab's highest atom under the layer alone. Atoms count as bonded within 1.22 times the sum of their covalent radii plus 0.1 Å, and hollows of different stacking aren't told apart. Wavenumbers are with the slab held still, so by the reduced mass the stretch of a bond to one of its atoms is too low, by up to about half where that atom is much the lighter. The layer is held still too, so the stretch of a heavy atom's bond to one of its light atoms can be several times too low. The layer's copies are spectators, and whatever the equation names is added to them. Every structure has that same count, which stay whole on the slab but are arranged anew, and its energy is taken against the layer alone, as its own search arranged it, which needn't be the lowest way. What is added can squeeze the spectators into the rest of a small cell, which can cost more than on a wide face at this coverage. Only a metal atom that is added, bare or in a complex, may bond to spectators, and not if one of its ligands is their like. Any other bond to one counts as another species, and so as another step. Whether such a layer would form, or last at a process's temperature, isn't tested here.", "the_layer_alone_in_rev-vdW-DF2": {"copies_by_their_bonds": {"H to 1 Al": 16, "H to 2 Al": 12}, "copies_under_a_slab_atom": 4}, "known_errors": ["Against 9 binding energies of H, O and small molecules on Ru, Rh and Ir, derived from measurements, the mean absolute error was 0.33 eV (29% of the mean size) in rev-vdW-DF2, 0.49 (43%) in r²SCAN+rVV10, 0.33 (29%) in optB88-vdW and 0.29 (25%) in RPBE. In rev-vdW-DF2, all of them were too strong. RPBE's error is mostly that of NH₃ and two alkanes, which it binds too weakly or not at all. In rev-vdW-DF2, 7 differences between them of over 0.2 eV (0.61 on average) were 25% off, and 100% had the right sign. So rev-vdW-DF2 missed our pass mark (0.2 eV and 25%, with differences under 50% off and 85% right in sign). Trends between faces are barely tested. No measured case had a halogen, a precursor or a large ligand, or was on Mo or a compound.", "In all 26 whole reactions that were checked against tabulated enthalpies (of metal halides, carbonyls and RuO₄), all four methods put the way from the gaseous precursor to the film too far uphill, by a mean 1.6 to 1.9 eV a molecule (47% to 57% of the mean size). Their spread doesn't show this error, and how it's shared among the steps is unknown.", "That check is of clean faces. Among spectators only two values were checked, water's binding among O on Ru and CO's barrier to burning among O on Rh (with 0.44 of a layer, against the measured 0.5), and the mean absolute error was 0.18 eV (20% of the mean size) in rev-vdW-DF2, 0.33 (37%) in r²SCAN+rVV10, 0.18 (21%) in optB88-vdW and 0.27 (30%) in RPBE. These are too few for a pass.", "A lower arrangement may exist. A fragment that is no step's reactant has seldom had such a start.", "Of 161 random states and tops on covered faces, a search twice as long from another seed found one lower by over 0.1 eV for 29 (18%), by 1.12 eV at most, and only a higher one for 25. It found one for 1 of the 2 that had none.", "In 14 random cases with no spin in the narrower cells, VASP's r²SCAN+rVV10 gave the saddles' heights over their two ends within 0.008 eV of this program's on average (1.0% of their mean size), and 0.04 eV at worst."], "search": "The learned potential PET-MAD relaxed 112 starts, and then 64 changes to the lowest. The starts brought the free molecule down onto the layer or into a hole in it, or took its poses from the clean face, so a lower form may lie behind a barrier. Some were set aside, as one of the slab's atoms left its site (8 starts); it broke up (7 starts); two spectators came within bonding distance (1 start). Another learned potential relaxed the lowest again. DFT relaxed 3 of the proposed structures.", "reaction": "CuCl(g) → CuCl*", "its_energy_eV": {"covered": {"rev-vdW-DF2": -3.67, "r²SCAN+rVV10": -4.38, "optB88-vdW": -3.6, "RPBE": -2.79, "range": "1.59 eV, 44% of their mean size (0.78 eV without RPBE)", "signs": "agree"}}, "entrance": "PET-MAD pressed the molecule through the layer onto the slab and lifted it off in several ways, and DFT relaxed only the highest point of the lowest one or two, with the height of its centre held and springs that keep its bonds from stretching far, which can raise it. A point whose layer then moved by over 0.8 Å is passed over, so the easiest way in may be lower. It lay 2.3 Å from the slab, and at -1.32 eV against the free molecule in rev-vdW-DF2. So no clear barrier over the gas was seen, but the potential may hide one further in. In rev-vdW-DF2 it takes 1.2 eV/Å to hold it there, so it's on a steep slope, and the top lies elsewhere.", "in_rev-vdW-DF2": {"bonded": "Cu to 4 Al and 1 Cu; Cl to 1 Al; Cu to a spectator's H (×3)", "bonds_to_the_slab_Å": {"Cu1–Al(s)": [2.47, 2.56, 2.59, 2.71], "Cu1–Cu(s)": [2.58], "Cl2–Al(s)": [2.2]}, "own_bonds_Å": {"Cu1–Cl2": 2.56}, "bader_charge_e": -0.59, "bader_charges_e": {"Cu1": 0.14, "Cl2": -0.73}, "work_function_eV": {"the_layer_alone": 5.97, "with_it": 5.74}, "to_the_nearest_spectators_Å": ["Cu1–H(l) 1.74", "Cu1–H(l) 1.78", "Cu1–H(l) 1.80"], "structure_Å": "Cu1 0.00 0.00 1.18; Cl2 -1.64 1.72 2.13; Cu(s) -0.13 0.14 -1.40; Al(s) -1.94 -1.12 -0.12; Al(s) -1.37 1.99 -0.04; Al(s) 1.15 -1.78 -0.08; Al(s) 1.73 1.35 -0.14; H(l) 1.18 -1.23 1.51; H(l) 1.20 1.29 1.44; H(l) -1.35 -1.16 1.44"}, "notes": ["So that value says nothing of the layer's effect, and isn't given."], "run_times": ["a search for a fragment's layers with the learned potential PET-MAD (123 atoms): 1,637 s on 16 vCPUs (AMD EPYC).", "anneals by molecular dynamics, and relaxations with a learned potential, and not DFT (116 atoms): 111 s on one shared H100.", "relaxations with a learned potential, and not DFT, 2 runs (116 to 118 atoms): 1 s each on one shared H100.", "rev-vdW-DF2 relaxation of a slab in our DFT code, 5 runs (116 atoms): 55 to 245 s each on 16 vCPUs (AMD EPYC, Intel Xeon).", "rev-vdW-DF2 single point on a slab in our DFT code, with a search for lower electronic states, 6 runs (116 to 118 atoms): 59 to 624 s each on 16 vCPUs (AMD EPYC, Intel Xeon).", "a search for a fragment's poses with the learned potential PET-MAD (90 atoms): 260 s on 16 vCPUs (AMD EPYC).", "a search for a fragment's poses among spectators with the learned potential PET-MAD (118 atoms): 1,334 s on 16 vCPUs (Intel Xeon).", "rev-vdW-DF2 relaxation of a slab in our DFT code, 3 runs (118 atoms): 76 to 115 s each on 32 vCPUs (AMD EPYC).", "r²SCAN+rVV10 single point on a slab in our DFT code, with a search for lower electronic states, 4 runs (116 to 118 atoms): 101 to 481 s each on 16 vCPUs (AMD EPYC, Intel Xeon).", "optB88-vdW single point on a slab in our DFT code, with a search for lower electronic states, 4 runs (116 to 118 atoms): 28 to 141 s each on 16 vCPUs (AMD EPYC, Intel Xeon).", "RPBE single point on a slab in our DFT code, with a search for lower electronic states, 4 runs (116 to 118 atoms): 27 to 79 s each on 16 vCPUs (AMD EPYC, Intel Xeon).", "rev-vdW-DF2 force constants of an adsorbate by finite differences in our DFT code (118 atoms): 546 s on 16 vCPUs (Intel Xeon).", "rev-vdW-DF2 relaxation with a molecule's height held in our DFT code, with the learned potential PET-MAD choosing the steps (118 atoms): 91 s on 32 vCPUs (AMD EPYC)."]}